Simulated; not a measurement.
{"formula": "CaLa7Y4", "space_group": "P-1", "property": "relaxed structure and formation energy", "method": {"name": "r²SCAN", "program": "dft", "known_error": "On alloys and other crystals with few anions or none in our tests, it missed measured formation enthalpies by 0.05 eV per atom and volumes by 1.5% on average. Its competing phases and elements may have used any of our builds. Put on one zero, their energies agreed within 0.13 meV per atom in nine of ten, but about one magnetic run in fifty ended in another state."}, "notes": ["A learned potential took the relaxation's first steps, and DFT finished it. No distortion of lower symmetry was looked for, except any that an order of spins or orbitals brings, so the crystal may be unstable against one.", "The hull is built from a list of measured and predicted phases of these elements, in the same method. Most of those were relaxed by a learned potential and then loosely by DFT, which in a few left the potential's cell as it was.", "In our tests the cohesive energies of 22 transition metals missed by 0.4 eV per atom on average, and a compound carries its elements' errors in proportion.", "The states at the Fermi level are averaged over about 0.1 eV.", "A label such as La1 counts that element's sites, in the structure's order.", "The formation energy is relative to fcc Ca, double hcp La and hcp Y (ferromagnetic in r²SCAN, unlike the real metal; the moments lower that metal by about 40 meV per Y atom).", "Our list of phases has no other structure of this formula, so none was compared.", "r²SCAN can give a metal moments that are too large, or that the real one lacks, and can choose the wrong order."], "values": {"formation_energy_eV_per_atom": 0.022, "energy_above_hull_meV_per_atom": 22, "cohesive_energy_eV_per_atom": 3.82, "band_gap_eV": 0.0, "states_at_fermi_level_per_eV_per_atom": 1.05, "unenhanced_sommerfeld_coefficient_mJ_per_K2_per_mol_of_atoms": 2.49, "density_g_per_cm3": 5.08, "volume_Å3_per_atom": 37.25, "magnetic_order": "antiferromagnetic", "kind_of_order_is_decided_in_this_method": true, "net_moment_μB_per_formula_unit": 0.0, "dimensions_of_bonding": 3, "is_polar": false, "nearest_neighbours_Å": {"La–La": 3.63, "La–Y": 3.64, "Y–Y": 3.65, "Ca–La": 3.77}, "neighbours": {"Ca": "10 La at 3.77 to 3.84 Å and 2 Y at 3.79 Å [cuboctahedron]", "La1": "4 Y (2 at 3.70 and 2 at 3.74 Å), 6 La (2 at 3.72 and 4 at 3.76 Å) and 2 Ca at 3.78 Å [cuboctahedron]", "La2": "6 La at 3.63 to 3.88 Å, 5 Y at 3.66 to 3.87 Å and 1 Ca at 3.83 Å [anticuboctahedron]", "La3": "5 La at 3.63 to 3.88 Å, 6 Y at 3.64 to 3.90 Å and 1 Ca at 3.79 Å [anticuboctahedron]", "La4": "7 La at 3.66 to 3.91 Å, 3 Y (1 at 3.67, 1 at 3.68 and 1 at 3.73 Å) and 2 Ca at 3.77 and 3.84 Å [cuboctahedron]", "Y1": "4 Y at 3.65 to 3.75 Å and 8 La at 3.67 to 3.79 Å [anticuboctahedron]", "Y2": "8 La at 3.64 to 3.90 Å, 3 Y (1 at 3.65, 1 at 3.70 and 1 at 3.75 Å) and 1 Ca at 3.79 Å [anticuboctahedron]"}, "lowest_mixture_of_other_formulas": [{"formula": "La", "share_of_atoms": 0.583}, {"formula": "Y", "share_of_atoms": 0.333}, {"formula": "Ca", "share_of_atoms": 0.083}], "energy_above_that_mixture_meV_per_atom": 22}, "structure": {"cell": {"a": 6.519, "b": 7.565, "c": 9.321, "alpha": 89.79, "beta": 76.49, "gamma": 89.72}, "sites": [["Ca", "1a", 0, 0, 0], ["La", "1c", 0, 0.5, 0], ["La", "2i", 0.2302, 1.0002, 0.3425], ["La", "2i", 0.285, 0.2533, 0.6614], ["La", "2i", 0.5029, 0.2584, 0.0053], ["Y", "2i", 0.2241, 0.5007, 0.3349], ["Y", "2i", 0.2789, 0.7379, 0.664]], "relaxed_in": "r²SCAN", "before_relaxation": {"source": "a calculated one from the Alexandria database", "space_group": "P-1", "cell": {"a": 6.485, "b": 7.452, "c": 9.189, "alpha": 89.67, "beta": 76.77, "gamma": 89.9}, "sites": [["Ca", "1a", 0, 0, 0], ["La", "1c", 0, 0.5, 0], ["La", "2i", 0.2241, 0.9999, 0.3419], ["La", "2i", 0.2842, 0.2529, 0.6616], ["La", "2i", 0.4984, 0.2615, 0.0033], ["Y", "2i", 0.2188, 0.5006, 0.3338], ["Y", "2i", 0.2812, 0.7411, 0.6644]]}}, "run_times": {"relaxation_and_ground_state": ["The learned potential PET-MAD, first guess at the structure, which DFT may not use (12 atoms): 21 s on 4 vCPUs (AMD EPYC).", "r²SCAN single point (12 atoms, 24 k-points, spin-polarised): 1.8 min on 4 vCPUs (AMD EPYC).", "r²SCAN single point, 22 runs (light settings): from 9 s (12 atoms, 72 k-points) to 2.6 min (24 atoms, 48 k-points, spin-polarised) on 16 vCPUs (AMD EPYC), summing to 26 min.", "r²SCAN relaxation, 4 runs (12 atoms, spin-polarised): from 3.6 min (224 k-points, 2 steps) to 7.2 min (96 k-points, 11 steps) on 16 vCPUs (AMD EPYC), summing to 22 min.", "r²SCAN single point with band energies (12 atoms, 192 k-points, bands at 274 k-points, spin-polarised): 6.7 min on 16 vCPUs (AMD EPYC).", "Together these used 15 vCPU-hours."]}}